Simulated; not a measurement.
{"formula": "Zr3SnCN", "space_group": "P-3m1", "property": "electric field gradients and quadrupole couplings", "method": {"name": "r²SCAN", "program": "dft", "known_error": "In our tests on 74 crystals, 83 quadrupole couplings of various elements lay typically 10% from the measured ones, and within 25% four times in five, though small ones can be far off."}, "notes": ["The gradients are for atoms at rest. Vzz is the tensor's principal value of largest size. A coupling is the size of eQVzz/h, for the isotope's tabulated quadrupole moment Q (Stone, IAEA, INDC(NDS)-0833, 2021). A site's number counts its element's sites in the structure's order.", "Spin–orbit coupling is left out, which can move the gradients at and beside Sn. In our tests it moved some heavy elements' by next to nothing, and Bi's in Bi₂Se₃ by over half."], "caution": "Some of these results are doubtful; see the notes after them.", "structure": {"cell": {"a": 3.31, "c": 20.109}, "sites": [["Zr", "1a", 0, 0, 0], ["Zr", "1b", 0, 0, 0.5], ["Zr", "2d", "1/3", "2/3", 0.1297], ["Zr", "2d", "1/3", "2/3", 0.3706], ["Sn", "2c", 0, 0, 0.251], ["C", "2d", "1/3", "2/3", 0.93], ["N", "2d", "1/3", "2/3", 0.5636]], "relaxed_in": "r²SCAN", "starting_structure": "a calculated one from the Open Quantum Materials Database"}, "values": {"sites": {"Zr1": {"Vzz_1e21_V_per_m2": 0.01}, "Zr2": {"Vzz_1e21_V_per_m2": 0.46, "asymmetry": 0.0, "isotope": "91Zr", "quadrupole_coupling_size_MHz": 1.95, "highest_NQR_line_MHz": 0.586}, "Zr3": {"Vzz_1e21_V_per_m2": 4.7, "asymmetry": 0.0, "isotope": "91Zr", "quadrupole_coupling_size_MHz": 20.0, "highest_NQR_line_MHz": 6.01}, "Zr4": {"Vzz_1e21_V_per_m2": 2.03, "asymmetry": 0.0, "isotope": "91Zr", "quadrupole_coupling_size_MHz": 8.62, "highest_NQR_line_MHz": 2.59}, "Sn": {"Vzz_1e21_V_per_m2": -29.9, "asymmetry": 0.0}, "C": {"Vzz_1e21_V_per_m2": 0.46, "asymmetry": 0.0}, "N": {"Vzz_1e21_V_per_m2": -0.54, "asymmetry": 0.0, "Vzz_axis": "along c", "isotope": "14N", "quadrupole_coupling_size_MHz": 0.268, "highest_NQR_line_MHz": 0.201}}}, "ground_state": {"method": "r²SCAN", "program": "dft", "energy_above_hull_meV_per_atom": 43, "magnetic_order": "none"}, "notes_on_the_results": {"notes": ["By Löwdin's projections, N's p orbital along the axis of Vzz holds 1.42 electrons, and the two across it 1.40 each on average. These counts move charge from anions to cations, so they compare only between sites with like neighbours, and to about 0.03 electron. In our tests an imbalance of under 0.2 electron followed the gradient poorly.", "At Zr1, Zr2, Zr3, Zr4, Sn and C, a coarser mesh of k-points may change the gradient by up to a quarter, or by 0.04 × 10²¹ V/m² where it is small.", "At Zr1 the asymmetry comes out as 0.00, and 91Zr's coupling and highest NQR line as 0.046 and 0.014 MHz. Only Vzz is given as a value, and it shows only that the gradient is near zero, since in a metal so small a one may be mostly the k-mesh's noise."]}, "run_times": {"this_property": ["r²SCAN single point with electric field gradients (12 atoms, 1,444 k-points): 12 s on 16 vCPUs (AMD EPYC).", "r²SCAN single point with electric field gradients (12 atoms, 450 k-points): 22 s on 4 vCPUs (AMD EPYC).", "r²SCAN single point (12 atoms, 450 k-points): 28 s on 4 vCPUs (AMD EPYC).", "Together these used 6.5 vCPU-minutes."]}}